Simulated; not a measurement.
{"conductor": "Cu3Al (space group Pmmn)", "space_group": "Pmmn (59)", "shape": "a free-standing (100) film", "atoms_in_the_bare_cut's_repeat": "Al7Cu21", "nominal_thickness_nm_at_r²SCAN's_lattice": 1.47, "series": ["The (100) films of Cu3Al (space group Pmmn)"], "about": "The ballistic conductance counts the channels that are open along the current, with the atoms at rest. It's the most that this perfect periodic structure could pass, with ideal contacts, and isn't a resistivity: a real line conducts far less once it's longer than a mean free path, and roughness can scatter its surface's states most.", "method": "Plane-wave PAW DFT in VASP, in r²SCAN, PBEsol and RPBE, at 450 eV, with the datasets Al and Cu, about 15 Å of vacuum and no dipole correction. The structure is r²SCAN's, and in PBEsol and RPBE it's scaled evenly to that method's own bulk volume, without being relaxed again. The self-consistent run, which gives the work function, has a Gaussian smearing of 0.06 eV, and k-points that span 60 Å or more. In its fixed potential we took the bands and their slopes at 99 k-points in r²SCAN. Our own script then continued each level linearly across its cell of that mesh, found the chemical potential at 300 K, and averaged the number of open channels over the electrons' energies. The bulk's values are calculated likewise, along the same direction. The nominal thickness is that of a layer that holds the conductor's atoms at the bulk's mean volume for an atom. The excess energy is at 0 K, over as much of the bulk crystal as its atoms make. 1 fΩ m² is 10⁻¹⁵ Ω m², and one quantum is 77.5 µS.", "structure_found_by": "It's a flat cut through the crystal. It keeps r²SCAN's bulk lattice along its plane, in the shortest repeat. PBEsol relaxed all its atoms, both as cut and from a shaken start with no symmetry. The shaken one ended no lower, to within 9 meV, so r²SCAN then relaxed the other. Longer repeats and other packings weren't searched, so it needn't be the lowest form, and a real film might reconstruct or break up. r²SCAN's relaxation has 0.1 eV of smearing, and k-points that span 40 Å or more. With those it also tried a start with parallel moments and one with mixed signs. No moment of 0.1 μB stayed that lowers the cell by 3 meV, so the final runs start with no spin.", "tests": "Our sums gave free electrons' exact conductance within 1% in one, two and three dimensions, but they can miscount at a node or a small gap, usually upwards, unless the mesh there is very fine. Several metals' bulk conductances are within about 1% of those that a second code, our DFT code, gave by another method, and CoSi's and CuAl2's within 3%. A finer mesh moved most tested bulks' by at most about 1%. In seven films, of Cu, Ru, Mo, NiAl, MoP, CoSi and NbAs, a cutoff of 600 eV, 5 Å more vacuum, denser k-points or a finer mesh for the bands moved r²SCAN's conductance by at most 1.1%, its excess energy by 0.4% and its work function by 0.03 eV (0.7%). ", "lab_check": "The conductance hasn't been checked against measurements. The work functions missed our check, on 24 clean faces of ten elements, in films of 1.5 nm or more, against Derry, Kern and Worth's recommended values (as arXiv:1902.07811 quotes them). On average r²SCAN's were 0.28 eV (5.9%) off, PBEsol's 0.20 eV (4.2%) and RPBE's 0.41 eV (8.7%), mostly too low, where our mark was 5%. Their changes between faces were 38 to 43% off, against a mark of 35%, though about 89% had the right sign.", "results": {"r²SCAN": {"ballistic_conductance_along": {"[001]": {"in_quanta_of_2e2_over_h_per_nm_of_width": 16.6, "per_area_of_the_cross_section_per_fOhm_m2": 0.876, "the_bulk's_per_fOhm_m2": 0.944, "over_the_bulk's": 0.928, "quanta_with_the_chemical_potential_shifted_by_eV": {"-0.2": 15.2, "-0.1": 15.5, "+0.1": 17.0, "+0.2": 17.1}, "conductivity_over_the_bulk's_if_all_states_had_one_lifetime": 0.85}, "[010]": {"in_quanta_of_2e2_over_h_per_nm_of_width": 17.1, "per_area_of_the_cross_section_per_fOhm_m2": 0.904, "the_bulk's_per_fOhm_m2": 0.942, "over_the_bulk's": 0.96, "quanta_with_the_chemical_potential_shifted_by_eV": {"-0.2": 16.4, "-0.1": 16.3, "+0.1": 18.0, "+0.2": 18.5}, "conductivity_over_the_bulk's_if_all_states_had_one_lifetime": 0.854}}, "density_of_states_at_the_chemical_potential_per_eV_and_atom_of_the_conductor": 0.331, "the_bulk's_density_of_states": 0.305, "work_function_eV": 4.87, "excess_energy_eV_per_atom": 0.153, "excess_energy_per_nominal_surface_J_m2": 1.49}, "PBEsol": {"lengths_scaled_by": 0.998, "ballistic_conductance_along": {"[001]": {"in_quanta_of_2e2_over_h_per_nm_of_width": 16.9, "per_area_of_the_cross_section_per_fOhm_m2": 0.894, "the_bulk's_per_fOhm_m2": 0.957, "over_the_bulk's": 0.934, "quanta_with_the_chemical_potential_shifted_by_eV": {"-0.2": 15.4, "-0.1": 15.8, "+0.1": 17.1, "+0.2": 17.0}, "conductivity_over_the_bulk's_if_all_states_had_one_lifetime": 0.855}, "[010]": {"in_quanta_of_2e2_over_h_per_nm_of_width": 17.6, "per_area_of_the_cross_section_per_fOhm_m2": 0.931, "the_bulk's_per_fOhm_m2": 0.96, "over_the_bulk's": 0.969, "quanta_with_the_chemical_potential_shifted_by_eV": {"-0.2": 16.6, "-0.1": 16.4, "+0.1": 18.0, "+0.2": 18.2}, "conductivity_over_the_bulk's_if_all_states_had_one_lifetime": 0.862}}, "density_of_states_at_the_chemical_potential_per_eV_and_atom_of_the_conductor": 0.353, "the_bulk's_density_of_states": 0.322, "work_function_eV": 4.88, "excess_energy_eV_per_atom": 0.158, "excess_energy_per_nominal_surface_J_m2": 1.55}, "RPBE": {"lengths_scaled_by": 1.0232, "ballistic_conductance_along": {"[001]": {"in_quanta_of_2e2_over_h_per_nm_of_width": 15.6, "per_area_of_the_cross_section_per_fOhm_m2": 0.806, "the_bulk's_per_fOhm_m2": 0.936, "over_the_bulk's": 0.861, "quanta_with_the_chemical_potential_shifted_by_eV": {"-0.2": 15.4, "-0.1": 15.2, "+0.1": 16.5, "+0.2": 16.3}, "conductivity_over_the_bulk's_if_all_states_had_one_lifetime": 0.769}, "[010]": {"in_quanta_of_2e2_over_h_per_nm_of_width": 16.8, "per_area_of_the_cross_section_per_fOhm_m2": 0.869, "the_bulk's_per_fOhm_m2": 0.953, "over_the_bulk's": 0.912, "quanta_with_the_chemical_potential_shifted_by_eV": {"-0.2": 16.5, "-0.1": 16.1, "+0.1": 18.0, "+0.2": 17.9}, "conductivity_over_the_bulk's_if_all_states_had_one_lifetime": 0.785}}, "density_of_states_at_the_chemical_potential_per_eV_and_atom_of_the_conductor": 0.375, "the_bulk's_density_of_states": 0.336, "work_function_eV": 4.62, "excess_energy_eV_per_atom": 0.12, "excess_energy_per_nominal_surface_J_m2": 1.12}}, "agreement_on_the_conductance_per_area": {"[001]": {"range_across_methods_as_percent_of_their_mean": 10, "it_is": "below the bulk's in every method"}, "[010]": {"range_across_methods_as_percent_of_their_mean": 7, "it_is": "below the bulk's in every method"}}, "inside_the_film": {"about": "In r²SCAN. The shares of the conductance along [001] weigh each state by its projections on the atoms' spheres, which favour d orbitals.", "layers": 7, "spacings_of_the_top_layers_in_the_bulk_and_here_A": [[2.094, 2.106], [2.094, 2.089], [2.094, 2.09]], "percent_of_the_conductance_by_layer_from_the_top": [["AlCu3", 15.4], ["AlCu3", 14.1], ["AlCu3", 13.6], ["AlCu3", 13.8], ["AlCu3", 13.6], ["AlCu3", 14.1], ["AlCu3", 15.4]]}, "structure_in_r²SCAN": {"repeat_A": [[4.4724, 0.0, 0.0], [0.0, 5.1371, 0.0]], "currents'_directions": {"[001]": [1.0, 0.0, 0.0], "[010]": [0.0, -1.0, 0.0]}, "atoms_A": [["Cu", 5.212, 1.282, 7.536], ["Cu", 5.212, 3.855, 7.536], ["Cu", 2.977, 2.569, 7.539], ["Al", 2.97, 0.0, 7.447], ["Cu", 3.733, 1.273, 9.62], ["Cu", 3.733, 3.864, 9.62], ["Cu", 5.973, 0.0, 9.638], ["Al", 5.961, 2.569, 9.606], ["Cu", 5.208, 1.29, 11.707], ["Cu", 5.208, 3.847, 11.707], ["Cu", 2.982, 2.569, 11.705], ["Al", 2.978, 0.0, 11.722], ["Cu", 3.742, 1.284, 13.8], ["Cu", 3.742, 3.853, 13.8], ["Cu", 5.96, 0.0, 13.8], ["Al", 5.972, 2.569, 13.8], ["Cu", 5.208, 1.29, 15.893], ["Cu", 5.208, 3.847, 15.893], ["Cu", 2.982, 2.569, 15.895], ["Al", 2.978, 0.0, 15.878], ["Cu", 3.733, 1.273, 17.98], ["Cu", 3.733, 3.864, 17.98], ["Cu", 5.973, 0.0, 17.962], ["Al", 5.961, 2.569, 17.994], ["Cu", 5.212, 1.282, 20.064], ["Cu", 5.212, 3.855, 20.064], ["Cu", 2.977, 2.569, 20.061], ["Al", 2.97, 0.0, 20.153]]}, "run_times": ["r²SCAN relaxation of a bulk crystal, in VASP, 2 runs (8 atoms): 101 to 342 s each on 16 vCPUs (AMD EPYC, Intel Xeon).", "r²SCAN bands of a bulk crystal, in VASP (8 atoms): 1,508 s on 32 vCPUs (AMD EPYC).", "PBEsol relaxation of a bulk crystal, in VASP, 2 runs (8 atoms): 50 to 283 s each on 16 vCPUs (AMD EPYC).", "PBEsol bands of a bulk crystal, in VASP (8 atoms): 558 s on 32 vCPUs (AMD EPYC).", "RPBE relaxation of a bulk crystal, in VASP, 2 runs (8 atoms): 68 to 241 s each on 16 vCPUs (AMD EPYC).", "RPBE bands of a bulk crystal, in VASP (8 atoms): 674 s on 32 vCPUs (AMD EPYC).", "PBEsol relaxation of a film, in VASP, 2 runs (28 atoms): 426 to 830 s each on 32 vCPUs (AMD EPYC).", "r²SCAN relaxation of a film, in VASP (28 atoms): 1,253 s on 32 vCPUs (Intel Xeon).", "r²SCAN single point of a film, in VASP, 2 runs (28 atoms): 888 to 1,649 s each on 32 vCPUs (AMD EPYC, Intel Xeon).", "r²SCAN bands of a film, in VASP (28 atoms): 2,581 s on 32 vCPUs (AMD EPYC).", "r²SCAN single point of a bulk crystal, in VASP (8 atoms): 519 s on 16 vCPUs (AMD EPYC).", "PBEsol bands of a film, in VASP (28 atoms): 1,597 s on 32 vCPUs (Intel Xeon).", "PBEsol single point of a bulk crystal, in VASP (8 atoms): 152 s on 16 vCPUs (Intel Xeon).", "RPBE bands of a film, in VASP (28 atoms): 1,134 s on 32 vCPUs (Intel Xeon).", "RPBE single point of a bulk crystal, in VASP (8 atoms): 136 s on 16 vCPUs (AMD EPYC)."]}